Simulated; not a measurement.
{"formula": "Ta8W", "space_group": "I4/mmm", "property": "Raman spectrum", "method": {"name": "harmonic modes at Γ, from force constants by perturbation theory in r²SCAN", "program": "The DFT code, with our own scripts for the modes and their symmetries", "known_error": "In our tests on 8 metals, half of 23 measured Raman lines were met within 2.1%, but three were 13 to 15% off."}, "notes": ["The lines' areas aren't calculated.", "The k-points can move a metal's low modes far: in our tests a denser mesh raised one by half in one metal, and made a large imaginary one real in another.", "The values leave out spin–orbit coupling."], "caution": "Some of these results are doubtful; see the notes after them.", "structure": {"cell": {"a": 9.884, "c": 3.274}, "sites": [["Ta", "8h", 0.3371, 0.3371, 0], ["Ta", "8i", 0.3344, 0, 0], ["W", "2a", 0, 0, 0]], "relaxed_in": "r²SCAN", "starting_structure": "a calculated one from the Alexandria database"}, "values": {"lines_allowed_by_symmetry": 8, "strongest_line_cm-1": null, "strongest_line_percent_of_area": null, "strongest_line_efficiency_1e-9_per_cm_per_sr": null, "total_efficiency_1e-9_per_cm_per_sr": null, "lines": [{"frequency_cm-1": 97, "symmetry": "B1g", "kinetic_energy_and_motion": "Ta 100%"}, {"frequency_cm-1": 115, "symmetry": "Eg", "kinetic_energy_and_motion": "Ta 100%"}, {"frequency_cm-1": 118, "symmetry": "B2g", "kinetic_energy_and_motion": "Ta 100%"}, {"frequency_cm-1": 143, "symmetry": "A1g", "kinetic_energy_and_motion": "Ta 100%"}, {"frequency_cm-1": 147, "symmetry": "B2g", "kinetic_energy_and_motion": "Ta 100%"}, {"frequency_cm-1": 149, "symmetry": "Eg", "kinetic_energy_and_motion": "Ta 100%"}, {"frequency_cm-1": 155, "symmetry": "A1g", "kinetic_energy_and_motion": "Ta 100%"}, {"frequency_cm-1": 157, "symmetry": "B1g", "kinetic_energy_and_motion": "Ta 100%"}], "optical_modes_by_where_symmetry_allows_them": {"Raman": "2A1g + 2B1g + 2B2g + 2Eg", "infrared": "2A2u + 4Eu", "neither Raman nor infrared": "2A2g + B1u + B2u"}}, "ground_state": {"method": "r²SCAN", "program": "dft", "energy_above_hull_meV_per_atom": 12, "magnetic_order": "none"}, "notes_on_the_results": {"notes": ["In r²SCAN the crystal has no gap, so any laser would be in resonance.", "A separate calculation of its harmonic spectrum, by frozen waves, found no imaginary mode at its own wavevectors."]}, "run_times": {"this_property": ["r²SCAN DFPT Γ-point phonons with their ground state (9 atoms, 648 k-points): 20 min on 16 vCPUs (AMD EPYC)."]}}